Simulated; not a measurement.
{"formula": "MoF5", "space_group": "Pbcm", "property": "lattice thermal conductivity", "of": {"temperature_K": 600}, "method": {"name": "the phonons' Boltzmann equation with three-phonon, four-phonon and isotope scattering but none by spins, and wave-like tunnelling between branches, on forces from r²SCAN+U+rVV10", "program": "The DFT code, phono3py 4.13 and FourPhonon 1.3, with our own scripts for the force constants", "known_error": "In our tests near 300 K, some in PBEsol, crystals that were too anharmonic for this method or had imaginary modes came out at 0.3 to 4 times the measured value."}, "notes": ["The forces are those of the antiferromagnetic state that was calculated, at 0 K. Heat that the spins carry is left out, and so is their scattering of phonons. That scattering would lower the lattice's part, above all where the spins are disordered. In our test at 300 K, MnF₂, MnO and MnTe, and NiO and Fe₂O₃ with a U, came out at 0.7 to 1.4 times their measured conductivities, but Cr₂O₃ at 3.4 times.", "An element's sites are numbered in the order in which the structure lists them.", "Wavevectors q are in the reciprocal axes of the conventional cell.", "The remaining notes are on the crystal's structure and ground state.", "r²SCAN+U+rVV10 can choose the wrong magnetic order, or give one to a crystal that really has none.", "A U can give moments to a compound with one d electron that really has none, as it does the metal SrVO₃, and VO₂, whose ions really pair."], "caution": "Some of these results are doubtful; see the notes after them.", "structure": {"cell": {"a": 7.585, "b": 7.787, "c": 5.902}, "sites": [["Mo", "4d", 0.2402, 0.0869, 0.25], ["F", "4c", 0.1498, 0.25, 0], ["F", "4d", 0.0106, 0.02, 0.25], ["F", "4d", 0.4243, 0.235, 0.25], ["F", "8e", 0.3168, 0.5568, 0.5233]], "relaxed_in": "r²SCAN+U+rVV10 (U = 2.7 eV on Mo)", "starting_structure": "a guess, made by putting other elements into another crystal's structure, and relaxing or resizing it with learned potentials"}, "values": {"conductivity_W_per_m_K": null}, "ground_state": {"method": "r²SCAN+U+rVV10", "program": "dft", "energy_above_hull_meV_per_atom": 9, "magnetic_order": "antiferromagnetic"}, "notes_on_the_results": {"notes": ["The conductivity isn't settled, since at 600 K the calculated widths of its phonons are on average 55.0% of their frequencies, counting none as over 100%, and we trust this perturbation theory only up to 8%. Without four-phonon scattering, whose calculated rates are unsure once they are so high, the mean width would be 18.3%. The fitted force constants give no imaginary phonon.", "Much of the heat would pass by tunnelling between modes, which this method overestimates in a crystal of weakly bound layers, chains or molecules. The solution itself came to 1.05 W/(m K), as a mean over directions. That and the figures below may be far off, and count as no values. In our tests, crystals that were too anharmonic mostly came out at 0.4 to 0.9 times their measured conductivities, but CuI at 4 times. The force constants were fitted to the forces in 58 randomly displaced supercells, with Born charges found by perturbation theory with PBEsol+U, on the crystal as relaxed in that, with a U of 4.38 eV on Mo.", "By direction, the solution came to 1.22 W/(m K) along a, 0.97 along b and 0.95 along c. The lowest isn't settled, since much of it is tunnelling between modes, which this method overestimates across weakly bound layers or chains. The middle principal value, 0.97, may be too high, since 98% of it is tunnelling between modes, which this method overestimates across weakly bound chains or molecules.", "The heat capacity is 2.67 MJ/(m³ K). In displacements as large as classical thermal motion's, the cubic forces are 27% of the harmonic ones. The strongest bonds set that figure, which says little of a loosely held atom. Over all the modes, most of which carry little heat, the phonons' widths are on average 55.0% of their frequencies, and would be 18.3% without four-phonon scattering. Four-phonon collisions make 61% of the scattering of those that carry the heat.", "Half of the heat is carried by phonons below 166 cm⁻¹, and nine tenths below 515, in a spectrum that reaches 790 and whose widest gap runs from 532 to 671. Half is carried by free paths of over 0.12 nm, in modes that hold 4.9% of the heat capacity. Half is carried by phonons that are faster than 1.3 km/s, and half by those that live longer than 0.10 ps. These medians follow whichever modes still carry the heat, so more scattering can raise them.", "By frequency, in steps of 100 cm⁻¹ from zero, the shares of the heat are 43, 12, 23, 3, 7, 5, 1 and 8%. By branch, counted from the lowest at each wavevector, the first 6 carry 11, 14, 8, 3, 1 and 1%, and the other 66 together 61%.", "These are the 8 modes with the largest shares of the heat on this mesh of 245 wavevectors, each with its number of equivalent wavevectors, its frequency, speed and lifetime, and their joint share: branch 3 at q = (1/7, 0, 1/7), ×4, 29 cm⁻¹, 2.4 km/s, 0.51 ps, 2.3%; branch 2 at q = (0, 0, 1/7), ×2, 15 cm⁻¹, 1.8 km/s, 1.4 ps, 2.1%; branch 2 at q = (1/7, 1/5, 0), ×4, 18 cm⁻¹, 1.6 km/s, 0.98 ps, 2.0%; branch 3 at q = (0, 0, 1/7), ×2, 25 cm⁻¹, 2.7 km/s, 0.43 ps, 1.6%; branch 2 at q = (2/7, 1/5, 1/7), ×8, 26 cm⁻¹, 1.5 km/s, 0.56 ps, 1.5%; branch 2 at q = (1/7, 1/5, 1/7), ×8, 20 cm⁻¹, 1.4 km/s, 0.56 ps, 1.5%; branch 1 at q = (0, 0, 1/7), ×2, 11 cm⁻¹, 1.4 km/s, 1.5 ps, 1.5%; branch 1 at q = (1/7, 1/5, 1/7), ×8, 18 cm⁻¹, 1.5 km/s, 0.45 ps, 1.4%. The modes nearest Γ also stand for the longer waves that the mesh misses, so their shares, and those of the lowest frequencies, depend on the mesh. The four-phonon rates are sampled at random, so the lifetime and share of a mode that is scattered mostly that way can be far off.", "It would be 12% higher without four-phonon scattering, the same with one isotope of each element, and the same by relaxation times. Tunnelling between modes gives 96% of it, or 1.0 W/(m K), which is left out of the shares of the heat above. In grains of 100 nm, whose walls scatter every phonon, it is 1.05 W/(m K), or 100% as much. That includes 1.0 W/(m K) of tunnelling, which was calculated again with the walls' scattering added to the modes' widths. Of the heat in those grains, tunnelling aside, half is carried below 169 cm⁻¹ and nine tenths below 516, and the lowest three branches carry 33%. Tunnelling isn't calculated again for the mean values without four-phonon scattering and with one isotope of each element, but is held at 1.0 W/(m K).", "By the fitted force constants, the lowest optical mode at Γ is 31 cm⁻¹, with 72% of its kinetic energy on F (42% on F4 and 23% on F2) and 28% on Mo; and the lowest mode of the waves that double the cell, at q = (0, 1/2, 0), is 21 cm⁻¹, moving the atoms mostly along a, with 65% of its kinetic energy on F (39% on F4 and 19% on F2) and 35% on Mo. Under 40 cm⁻¹ the fit can be off by tens of cm⁻¹, and can hide a weak instability. A mode can be low because its atoms are heavy, so these shares needn't show which atom is held most loosely.", "At 600 K its phonons are strongly damped. Heat then also shifts their frequencies, which is left out, and can change the value by a third or more.", "A separate calculation of its harmonic spectrum, by frozen waves, found no imaginary mode at its own wavevectors.", "The remaining notes are on the crystal's structure and ground state.", "The crystal lies 9 meV per atom above another structure of this formula, one from the Materials Project in space group C2/m.", "The gap in r²SCAN+U+rVV10 may be too narrow, but a U on Mo or W can also open a gap in a crystal that is really a metal."]}, "run_times": {"this_property": ["Drawing of randomly displaced supercells: 2 s on 4 vCPUs (Intel Xeon).", "r²SCAN+U+rVV10 single point, 62 runs (spin-polarised): from 23 s (72 atoms, 6 k-points) to 3.9 min (120 atoms, 6 k-points) on 16 vCPUs, summing to 78 min.", "PBEsol+U single point, 4 runs (24 atoms, spin-polarised): from 14 s (36 k-points) to 18 s (12 k-points, light settings) on 4 vCPUs, summing to 66 s.", "PBEsol+U search for the lowest filling of the orbitals, 2 runs (24 atoms, 8 k-points, spin-polarised, light settings): 31 to 57 s each on 4 vCPUs.", "PBEsol+U relaxation, 3 runs (24 atoms, spin-polarised): from 8 s (24 k-points, 2 steps) to 38 s (36 k-points, 15 steps) on 16 vCPUs (AMD EPYC), summing to 66 s.", "PBEsol+U single point with band energies, 2 runs (24 atoms, 90 k-points, spin-polarised): 22 s (bands at 29 k-points) and 36 s (bands at 58 k-points) on 16 vCPUs (AMD EPYC).", "PBEsol+U DFPT permittivity and Born charges with their ground state (24 atoms, 54 k-points, further k-points of its own for the field's response, spin-polarised): 50 s on 16 vCPUs (AMD EPYC).", "phono3py and FourPhonon, phonon Boltzmann transport with three-phonon scattering and randomly sampled four-phonon processes, after a fit of force constants to given forces (24 atoms, 245 three-phonon q-points): 4.6 min on 16 vCPUs (Intel Xeon).", "Together these used 23 vCPU-hours."]}}